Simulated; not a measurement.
{"formula": "GdGaO3", "space_group": "Pnma", "property": "orbital make-up of the electronic states", "method": {"name": "r²SCAN, with Löwdin's projections of the states", "program": "our DFT code", "known_error": "In our tests on 61 crystals, our DFT code and VASP agreed within 0.05 eV on a centre and 1 point on a share nine times in ten, but another choice of orbitals often changes a share by 10 to 60% of itself, and typically moves a centre by 0.1 eV, or by 0.3 for an early metal's d and 0.7 for a metal's p."}, "notes": ["Our DFT code projects the states on free atoms' orbitals, made orthogonal by Löwdin's method, and our own script averages over energy, so counts and shares are approximate.", "A shell's centre is the mean energy of the middle 80% of its filled states, over all its element's atoms, and its marks are the means around their 10% and 90% points. Its count includes its share of the bonds, so a formally empty shell has one too.", "What a shell has below the lowest energy that is counted, as in the 2s bands of N, O and F, is left out, so its count can be short.", "r²SCAN puts Gd's filled 4f states about 3 eV too high, and its empty ones too low.", "Energies are from the valence-band top, and states are counted down to −12 eV, or −17 for Ga 4s. A shell may have gaps between its marks, so its centre is a mean and needn't be a level. Weight in a distant band can pull a mark far out, and the centre too.", "The shares of the highest filled and the lowest empty state are means over any states that are degenerate with them. Those within 0.3 eV can differ, since a flatter band nearby can outweigh that state.", "The rest of the states lies in shells that aren't named, such as most elements' outer s, or in no orbital, as between the atoms. At the lowest empty state it is so large that the named shells are a poor description. Most metals' empty p shells aren't projected on, so their neighbours' counts and shares take in part of that weight.", "The d shell of Gd is wide enough to take in part of the neighbours' states, so its weight in the filled states can be too high.", "These states are calculated without spin–orbit coupling, which would split Gd 4f.", "The remaining notes are on the crystal's structure and ground state.", "The gap in r²SCAN is typically 20 to 30% too narrow, by our tests.", "r²SCAN can choose the wrong magnetic order, or give one to a crystal that really has none."], "caution": "The crystal's structure or ground state is in some doubt; see the notes after the results.", "values": {"filled_shells": {"Gd 5d": {"electrons_per_atom": 1.2, "centre_eV": -2.28, "lower_mark_eV": -4.7, "upper_mark_eV": -0.6}, "Gd 4f": {"electrons_per_atom": 7.1, "centre_eV": -2.06, "lower_mark_eV": -2.4, "upper_mark_eV": -1.4}, "Ga 4s": {"electrons_per_atom": 0.5, "centre_eV": -5.66, "lower_mark_eV": -10.8, "upper_mark_eV": -2.7}, "Ga 4p": {"electrons_per_atom": 0.7, "centre_eV": -3.3, "lower_mark_eV": -5.0, "upper_mark_eV": -1.4}, "O 2p": {"electrons_per_atom": 4.9, "centre_eV": -1.71, "lower_mark_eV": -4.4, "upper_mark_eV": -0.3}}, "shares_within_0.3_eV_of_the_valence_band_top_percent": {"O 2p": 91, "Gd 4f": 3, "Gd 5d": 2, "the rest": 3}, "shares_within_0.3_eV_of_the_conduction_band_bottom_percent": {"Ga 4s": 31, "Gd 4f": 26, "O 2p": 10, "Gd 5d": 1, "Ga 4p": 1, "the rest": 31}, "shares_of_the_highest_filled_state_percent": {"O 2p": 92, "Gd 5d": 3, "Gd 4f": 2, "the rest": 3}, "shares_of_the_lowest_empty_state_percent": {"Ga 4s": 39, "O 2p": 12, "Gd 4f": 3, "the rest": 45}}, "structure": {"cell": {"a": 5.539, "b": 7.613, "c": 5.322}, "sites": [["Gd", "4c", 0.0604, 0.25, 0.4845], ["Ga", "4a", 0, 0, 0], ["O", "4c", 0.4715, 0.25, 0.5965], ["O", "8d", 0.2009, 0.5502, 0.7005]], "relaxed_in": "r²SCAN", "starting_structure": "a calculated one from the Materials Project"}, "ground_state": {"method": "r²SCAN", "program": "our DFT code", "energy_above_hull_meV_per_atom": 24, "magnetic_order": "antiferromagnetic"}, "notes_on_the_results": {"notes": ["The remaining notes are on the crystal's structure and ground state.", "Learned potentials relaxed some other structures of this formula and put them higher, and DFT didn't calculate them, so one may still be lower."]}, "run_times": {"this_property": ["Our DFT code, r²SCAN single point with density of states (20 atoms, 100 k-points, 880-point k-mesh for the density of states, spin-polarised): 1.8 min on 16 vCPUs (AMD EPYC)."]}}